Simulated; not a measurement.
{"series": "Binding of L, with a charge of −2, to give Pb(II) with 1 × L, at a net charge of 0", "what_changes": "the ligand L", "about": "These values are gathered from the members' own records, and the series may have further members that aren't given here. A pair of members is compared in the methods that have both. The methods disagree on it if two put it in opposite orders, each by more than any stated margin, and it's otherwise too close to tell if one is within that margin. Signs are counted likewise. A percentage is null where the mean size is within the margin. Agreement between methods doesn't show that they're right.", "quantities": [{"quantity": "log₁₀ K of binding, with 12 outer waters", "methods_and_checks": ["Single points in def2-TZVPD and SMD water, with any CCSD(T) in a local approximation (DLPNO) and near its basis limit, on B3LYP-D4's structures and vibrations of the lowest forms that a learned potential proposed, at 25 °C. Any CCSD(T) has ωB97M-V's outer waters. All methods share their arrangements, which scatter by about 6 kJ/mol a solute, so small differences between members may be chance. Against 553 binding constants that were measured, or follow from measured constants, ωB97M-V's values with 12 outer waters were 2.5 powers of ten off on average (50% of their mean size), with a mean error of +1.8. The other methods' average misses were: PBE0-D3(BJ) 3.3, r²SCAN-D4 2.9, CCSD(T) 2.5 (on 131). Between like-charged cases that differ only in the ion or the ligand, the 2741 changes were off by 67% of their measured mean size, and 92% of the 1754 of a power of ten or more had the right sign. Within one oxidation state, the 2708 changes were off by 67% of their measured mean size, and 92% of the 1736 of a power of ten or more had the right sign. The check of ωB97M-V, whose marks were 2 powers of ten, 50% and 85%, was missed."], "members": [{"member": "1-hydroxyethane-1,1-diphosphonate, as C₂H₆O₇P₂²⁻", "note": "[Pb(H₂O)₆]²⁺ + C₂H₆O₇P₂²⁻ ⇌ [Pb(C₂H₆O₇P₂)(H₂O)₃] + 3 H₂O.", "ωB97M-V": 5.6, "PBE0-D3(BJ)": 8.1, "r²SCAN-D4": 6.3}, {"member": "L-tartrate, as C₄H₄O₆²⁻", "note": "[Pb(H₂O)₆]²⁺ + C₄H₄O₆²⁻ ⇌ [Pb(C₄H₄O₆)(H₂O)₂] + 4 H₂O.", "ωB97M-V": 4.4, "PBE0-D3(BJ)": 6.5, "r²SCAN-D4": 5.6}, {"member": "catecholate, as C₆H₄O₂²⁻", "note": "[Pb(H₂O)₆]²⁺ + C₆H₄O₂²⁻ ⇌ [Pb(C₆H₄O₂)(H₂O)₂] + 4 H₂O.", "ωB97M-V": 15.9, "PBE0-D3(BJ)": 16.4, "r²SCAN-D4": 14.6}, {"member": "malonate, as C₃H₂O₄²⁻", "note": "[Pb(H₂O)₆]²⁺ + C₃H₂O₄²⁻ ⇌ [Pb(C₃H₂O₄)(H₂O)₃] + 3 H₂O.", "ωB97M-V": 5.6, "PBE0-D3(BJ)": 7.6, "r²SCAN-D4": 6.9}, {"member": "oxalate, as C₂O₄²⁻", "note": "[Pb(H₂O)₆]²⁺ + C₂O₄²⁻ ⇌ [Pb(C₂O₄)(H₂O)₃] + 3 H₂O.", "ωB97M-V": 7.5, "PBE0-D3(BJ)": 7.9, "r²SCAN-D4": 8.1}, {"member": "phosphate, as HPO₄²⁻", "note": "[Pb(H₂O)₆]²⁺ + HPO₄²⁻ ⇌ [Pb(HPO₄)(H₂O)₅] + H₂O.", "ωB97M-V": 6.2, "PBE0-D3(BJ)": 6.9, "r²SCAN-D4": 6.7}, {"member": "sulfate, as SO₄²⁻", "note": "[Pb(H₂O)₆]²⁺ + SO₄²⁻ ⇌ [Pb(SO₄)(H₂O)₃] + 3 H₂O.", "ωB97M-V": 3.0, "PBE0-D3(BJ)": 4.6, "r²SCAN-D4": 3.9}], "agreement": {"margin": 0.5, "all methods": {"on_each_member's_sign": {"agree": 7, "disagree": 0}, "on_each_pair's_order": {"agree": 15, "disagree": 2, "too_close_to_tell": 4}}, "PBE0-D3(BJ) against ωB97M-V": {"on_each_member's_sign": {"agree": 7, "disagree": 0}, "on_each_pair's_order": {"agree": 15, "disagree": 2, "too_close_to_tell": 4}, "mean_difference": 1.4, "mean_absolute_difference_as_percent_of_the_mean_size": 20.3, "mean_absolute_difference_in_changes_between_members_as_percent_of_their_mean_size": 23.7}, "r²SCAN-D4 against ωB97M-V": {"on_each_member's_sign": {"agree": 7, "disagree": 0}, "on_each_pair's_order": {"agree": 18, "disagree": 0, "too_close_to_tell": 3}, "mean_difference": 0.557, "mean_absolute_difference_as_percent_of_the_mean_size": 13.5, "mean_absolute_difference_in_changes_between_members_as_percent_of_their_mean_size": 20.9}}}, {"quantity": "log₁₀ K of binding, with no outer waters", "methods_and_checks": ["Single points in def2-TZVPD and SMD water, with any CCSD(T) in a local approximation (DLPNO) and near its basis limit, on B3LYP-D4's structures and vibrations of the lowest forms that a learned potential proposed, at 25 °C. Each species' form was chosen by ωB97M-V, allowing for outer waters, and so needn't be its lowest without them, or in another method. Against 553 binding constants that were measured, or follow from measured constants, ωB97M-V's values with no outer waters were 9.3 powers of ten off on average (185% of their mean size), with a mean error of +9.3. The other methods' average misses were: PBE0-D3(BJ) 10.0, r²SCAN-D4 10.1, LC-ωPBE-D3(BJ) 10.4, CCSD(T) 9.1 (on 188). Between like-charged cases that differ only in the ion or the ligand, the 2741 changes were off by 121% of their measured mean size, and 93% of the 1754 of a power of ten or more had the right sign. Within one oxidation state, the 2708 changes were off by 120% of their measured mean size, and 93% of the 1736 of a power of ten or more had the right sign. The check of ωB97M-V, whose marks were 2 powers of ten, 50% and 85%, was missed."], "members": [{"member": "1-hydroxyethane-1,1-diphosphonate, as C₂H₆O₇P₂²⁻", "note": "[Pb(H₂O)₆]²⁺ + C₂H₆O₇P₂²⁻ ⇌ [Pb(C₂H₆O₇P₂)(H₂O)₃] + 3 H₂O.", "ωB97M-V": 14.1, "PBE0-D3(BJ)": 15.8, "r²SCAN-D4": 14.5, "LC-ωPBE-D3(BJ)": 15.7}, {"member": "L-tartrate, as C₄H₄O₆²⁻", "note": "[Pb(H₂O)₆]²⁺ + C₄H₄O₆²⁻ ⇌ [Pb(C₄H₄O₆)(H₂O)] + 5 H₂O.", "ωB97M-V": 12.0, "PBE0-D3(BJ)": 12.1, "r²SCAN-D4": 10.7, "LC-ωPBE-D3(BJ)": 13.7, "CCSD(T)": 14.9}, {"member": "catecholate, as C₆H₄O₂²⁻", "note": "[Pb(H₂O)₆]²⁺ + C₆H₄O₂²⁻ ⇌ [Pb(C₆H₄O₂)(H₂O)₂] + 4 H₂O.", "ωB97M-V": 30.4, "PBE0-D3(BJ)": 30.6, "r²SCAN-D4": 29.6, "LC-ωPBE-D3(BJ)": 32.4, "CCSD(T)": 33.0}, {"member": "malonate, as C₃H₂O₄²⁻", "note": "[Pb(H₂O)₆]²⁺ + C₃H₂O₄²⁻ ⇌ [Pb(C₃H₂O₄)(H₂O)₃] + 3 H₂O.", "ωB97M-V": 12.2, "PBE0-D3(BJ)": 13.3, "r²SCAN-D4": 13.1, "LC-ωPBE-D3(BJ)": 12.9, "CCSD(T)": 13.3}, {"member": "oxalate, as C₂O₄²⁻", "note": "[Pb(H₂O)₆]²⁺ + C₂O₄²⁻ ⇌ [Pb(C₂O₄)(H₂O)₂] + 4 H₂O.", "ωB97M-V": 16.0, "PBE0-D3(BJ)": 15.9, "r²SCAN-D4": 15.4, "LC-ωPBE-D3(BJ)": 17.1, "CCSD(T)": 19.2}, {"member": "phosphate, as HPO₄²⁻", "note": "[Pb(H₂O)₆]²⁺ + HPO₄²⁻ ⇌ [Pb(HPO₄)(H₂O)₄] + 2 H₂O.", "ωB97M-V": 13.3, "PBE0-D3(BJ)": 14.5, "r²SCAN-D4": 14.7, "LC-ωPBE-D3(BJ)": 13.9, "CCSD(T)": 14.4}, {"member": "sulfate, as SO₄²⁻", "note": "[Pb(H₂O)₆]²⁺ + SO₄²⁻ ⇌ [Pb(SO₄)(H₂O)₃] + 3 H₂O.", "ωB97M-V": 11.3, "PBE0-D3(BJ)": 12.3, "r²SCAN-D4": 12.2, "LC-ωPBE-D3(BJ)": 12.2, "CCSD(T)": 13.0}], "agreement": {"margin": 0.5, "all methods": {"on_each_member's_sign": {"agree": 7, "disagree": 0}, "on_each_pair's_order": {"agree": 15, "disagree": 2, "too_close_to_tell": 4}}, "PBE0-D3(BJ) against ωB97M-V": {"on_each_member's_sign": {"agree": 7, "disagree": 0}, "on_each_pair's_order": {"agree": 18, "disagree": 0, "too_close_to_tell": 3}, "mean_difference": 0.743, "mean_absolute_difference_as_percent_of_the_mean_size": 4.9, "mean_absolute_difference_in_changes_between_members_as_percent_of_their_mean_size": 12.6}, "r²SCAN-D4 against ωB97M-V": {"on_each_member's_sign": {"agree": 7, "disagree": 0}, "on_each_pair's_order": {"agree": 18, "disagree": 1, "too_close_to_tell": 2}, "mean_difference": 0.129, "mean_absolute_difference_as_percent_of_the_mean_size": 5.8, "mean_absolute_difference_in_changes_between_members_as_percent_of_their_mean_size": 19.3}, "LC-ωPBE-D3(BJ) against ωB97M-V": {"on_each_member's_sign": {"agree": 7, "disagree": 0}, "on_each_pair's_order": {"agree": 19, "disagree": 0, "too_close_to_tell": 2}, "mean_difference": 1.23, "mean_absolute_difference_as_percent_of_the_mean_size": 7.9, "mean_absolute_difference_in_changes_between_members_as_percent_of_their_mean_size": 10.3}, "CCSD(T) against ωB97M-V": {"on_each_member's_sign": {"agree": 6, "disagree": 0}, "on_each_pair's_order": {"agree": 12, "disagree": 0, "too_close_to_tell": 3}, "mean_difference": 2.1, "mean_absolute_difference_as_percent_of_the_mean_size": 13.2, "mean_absolute_difference_in_changes_between_members_as_percent_of_their_mean_size": 15.5}}}, {"quantity": "the product's shortest bond from the centre to that ligand, in Å", "methods_and_checks": ["B3LYP-D4 in C-PCM water, with no outer waters. Each species' form was chosen by ωB97M-V, allowing for outer waters, and so needn't be its lowest without them, or in another method."], "members": [{"member": "1-hydroxyethane-1,1-diphosphonate, as C₂H₆O₇P₂²⁻", "note": "In [Pb(C₂H₆O₇P₂)(H₂O)₃].", "B3LYP-D4": 2.44}, {"member": "L-tartrate, as C₄H₄O₆²⁻", "note": "In [Pb(C₄H₄O₆)(H₂O)].", "B3LYP-D4": 2.377}, {"member": "catecholate, as C₆H₄O₂²⁻", "note": "In [Pb(C₆H₄O₂)(H₂O)₂].", "B3LYP-D4": 2.268}, {"member": "malonate, as C₃H₂O₄²⁻", "note": "In [Pb(C₃H₂O₄)(H₂O)₃].", "B3LYP-D4": 2.365}, {"member": "oxalate, as C₂O₄²⁻", "note": "In [Pb(C₂O₄)(H₂O)₂].", "B3LYP-D4": 2.362}, {"member": "phosphate, as HPO₄²⁻", "note": "In [Pb(HPO₄)(H₂O)₄].", "B3LYP-D4": 2.325}, {"member": "sulfate, as SO₄²⁻", "note": "In [Pb(SO₄)(H₂O)₃].", "B3LYP-D4": 2.384}]}]}